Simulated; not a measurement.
{"step": "Al(CH3)2Cl* → Al(CH3)2* + Cl*", "covered_by": "CO*, 8 in the cell, or 8.5 a nm²", "face": "NiAl(110)", "about": "Part of a network of reactions for the thermal atomic layer deposition of NiAl on itself. The slab was cut from the crystal at rev-vdW-DF2's lattice (a = 2.881 Å), and is 6.2 Å thick, with its lowest 50% of atoms held and Al and Ni outermost. In rev-vdW-DF2 it had the lowest surface energy of 8 endings of 5 low-index faces that aren't polar, each in its smallest cell, at chemical potentials midway between those of the film's equilibria with its two neighbouring solids. In rev-vdW-DF2's tests of this slab with Cl, CO and an adatom, a finer k-mesh than the energies' moved an energy of adsorption by up to 0.02 eV (1.2%), a wider cell (where the site was the same) by 0.01 eV (1.1%), and more held layers by 0.04 eV (2.9%), where the percentages are of those energies' mean size.", "method": "Plane-wave PAW DFT in our DFT code. rev-vdW-DF2 made the structures and vibrations, from starts that learned potentials proposed, and r²SCAN+rVV10, optB88-vdW and RPBE are single points on those structures. optB88-vdW is close kin to rev-vdW-DF2, so their agreement shows little. RPBE has no dispersion, so it binds large fragments too weakly, to the slab and to each other. A star marks what is adsorbed. Energies are electronic, with no zero-point energy unless they say so. PET-MAD ran with D3 dispersion. The slab is Al32Ni32, with its lowest 32 atoms held, in a cell of 0.94 nm² by 25 Å, with a dipole correction. Its k-mesh is 2×2 shifted for structures and 3×3 for energies, which are extrapolated from a Gaussian smearing of 0.2 eV. Each energy had a search for lower electronic states. rev-vdW-DF2's also tested for a magnet, and the other methods have spin only where it found one. In a bond or a structure the slab's atoms are marked (s) and the layer's (l), and z is from the slab's highest atom under the layer alone. Atoms count as bonded within 1.22 times the sum of their covalent radii plus 0.1 Å, and hollows of different stacking aren't told apart. Wavenumbers are with the slab held still, so by the reduced mass the stretch of a bond to one of its atoms is too low, by up to about half where that atom is much the lighter. The layer is held still too, so the stretch of a heavy atom's bond to one of its light atoms can be several times too low. The layer's copies are spectators, and whatever the equation names is added to them. Every structure has that same count, which stay whole on the slab but are arranged anew, and its energy is taken against the layer alone, as its own search arranged it, which needn't be the lowest way. What is added can squeeze the spectators into the rest of a small cell, which can cost more than on a wide face at this coverage. Only a metal atom that is added, bare or in a complex, may bond to spectators, and not if one of its ligands is their like. Any other bond to one counts as another species, and so as another step. Whether such a layer would form, or last at a process's temperature, isn't tested here. Each reactant and product is at its lowest found, in a cell of its own with the whole layer. But Al(CH3)2Cl* was sought by landing the free molecule, so a lower form may lie behind a barrier. A path may pass through such a form, and the values still count from the given one.", "the_layer_alone_in_rev-vdW-DF2": {"copies_by_their_bonds": {"C to 1 Ni": 8}}, "search": "The learned potential PET-MAD began 18 scans and 40 guesses with the bonds half made, tried tops in 64 further arrangements of the spectators, and refined the lowest. DFT tried 3 of its lowest paths, and a lower one may exist. Moves between sites, of the spectators too, are taken to be faster than the step.", "known_errors": ["Against 15 barriers of small molecules on Ru, Rh, Ir and NiAl, derived from measurements (three are those of functionals that match molecular beams, one of them RPBE), the mean absolute error was 0.41 eV (46% of the mean size) in rev-vdW-DF2, 0.50 (55%) in r²SCAN+rVV10, 0.35 (39%) in optB88-vdW and 0.16 (18%) in RPBE. On average rev-vdW-DF2 put the 7 from the gas 0.56 eV (77%) too low, the 5 splittings on the surface 0.29 eV (31%) too low and the 3 recombinations 0.28 eV (22%) too high. In rev-vdW-DF2, 29 differences between them of over 0.2 eV (0.87 on average) were 58% off, and 86% had the right sign. So rev-vdW-DF2 missed our pass mark (0.2 eV and 25%, with differences under 50% off and 85% right in sign). RPBE met it. Trends between faces are barely tested. No measured case had a halogen, a precursor or a large ligand, or was on Mo or a silicide.", "In all 26 whole reactions that were checked against tabulated enthalpies (of metal halides, carbonyls and RuO₄), all four methods put the way from the gaseous precursor to the film too far uphill, by a mean 1.6 to 1.9 eV a molecule (47% to 57% of the mean size). Their spread doesn't show this error, and how it's shared among the steps is unknown.", "That check is of clean faces. Among spectators only two values were checked, water's binding among O on Ru and CO's barrier to burning among O on Rh (with 0.44 of a layer, against the measured 0.5), and the mean absolute error was 0.18 eV (20% of the mean size) in rev-vdW-DF2, 0.33 (37%) in r²SCAN+rVV10, 0.18 (21%) in optB88-vdW and 0.27 (30%) in RPBE. These are too few for a pass.", "A lower arrangement may exist. A fragment that is no step's reactant has seldom had such a start.", "Of 161 random states and tops on covered faces, a search twice as long from another seed found one lower by over 0.1 eV for 29 (18%), by 1.12 eV at most, and only a higher one for 25. It found one for 1 of the 2 that had none.", "In 14 random cases with no spin in the narrower cells, VASP's r²SCAN+rVV10 gave the saddles' heights over their two ends within 0.008 eV of this program's on average (1.0% of their mean size), and 0.04 eV at worst."], "outcome": "The top is a saddle that was converged on DFT's forces, with a negative curvature along its mode. DFT relaxations from its two sides gave the structures before and after it. Those could stop at 0.05 eV/Å, so either may be a shelf and no true minimum.", "top_above_the_reactants_eV": {"covered": {"rev-vdW-DF2": 0.36, "r²SCAN+rVV10": 0.44, "optB88-vdW": 0.34, "RPBE": 0.28, "range": "0.16 eV, 45% of their mean size (0.10 eV without RPBE)"}, "clean": {"rev-vdW-DF2": 0.21, "r²SCAN+rVV10": 0.13, "optB88-vdW": 0.27, "RPBE": 0.31}}, "top_above_the_free_molecule_eV": {"covered": {"rev-vdW-DF2": -0.22, "r²SCAN+rVV10": -0.23, "optB88-vdW": -0.42, "RPBE": 1.22, "range": "1.64 eV, 314% of their mean size (0.20 eV without RPBE)", "signs": "differ, but only by RPBE's"}, "clean": {"rev-vdW-DF2": -0.95, "r²SCAN+rVV10": -1.15, "optB88-vdW": -0.95, "RPBE": 0.05}}, "rise_of_the_top_from_the_clean_face_eV": {"rev-vdW-DF2": 0.73, "r²SCAN+rVV10": 0.93, "optB88-vdW": 0.53, "RPBE": 1.17, "range": "0.64 eV, 76% of their mean size (0.40 eV without RPBE)", "signs": "agree"}, "rates": {"about": "By transition-state theory, at kT/h over the highest in free energy of the top and the two sides, with no tunnelling, diffusion or count of equivalent paths. Where two fragments meet, a constant is per site, and is to be multiplied by both coverages. The adsorbate's atoms vibrate harmonically on a rigid slab, with imaginary modes and those under 50 cm⁻¹ raised to that, which understates the entropy of what is loosely bound. They leave out the layer's own vibrations and the entropy of its arrangements. The products apart have no energy here, so no rise to them is counted.", "°C": [200, 300, 400], "forward": {"rev-vdW-DF2_zero_point_change_to_the_top_eV": -0.01, "rev-vdW-DF2_prefactor_over_the_top_at_300_°C_per_s": "9.7e+12", "log10_rate_constant_per_s": {"rev-vdW-DF2": [9.3, 9.9, 10.4], "r²SCAN+rVV10": [8.4, 9.2, 9.8], "optB88-vdW": [9.4, 10.1, 10.5], "RPBE": [10.1, 10.6, 11.0], "range": [1.7, 1.4, 1.2], "range_without_RPBE": [1.0, 0.9, 0.7]}}, "from_the_gas": {"about": "Of an ideal gas that is trapped at every collision, and then either leaves or takes this step, on 15 sites a nm². It assumes a free way to where the path begins, which may be a ready hole in the layer, so the real chance may be orders of magnitude lower.", "collisions_per_site_and_s_at_10_Pa": [8400.0, 7600.0, 7000.0], "log10_chance_per_collision_if_the_way_in_is_free": {"rev-vdW-DF2": [-4.0, -4.2, -4.3], "r²SCAN+rVV10": [-3.9, -4.1, -4.2], "optB88-vdW": [-1.9, -2.4, -2.8], "RPBE": [-19.4, -16.9, -15.1], "range": [17.5, 14.5, 12.3], "range_without_RPBE": [2.1, 1.8, 1.5]}}}, "in_rev-vdW-DF2": {"apart": {"Al(CH3)2Cl*": "Cl to 1 Al; Al to a spectator's O", "Al(CH3)2*": "it lies clear of the slab; Al to a spectator's O (×2)"}, "along_the_path": {"before": {"eV_against_the_top_on_the_structures_mesh": -0.38, "parting_Al1–Cl10_Å": 2.35, "bonded": "Cl to 1 Al; Al to a spectator's O"}, "top": {"eV_against_the_top_on_the_structures_mesh": 0.0, "parting_Al1–Cl10_Å": 3.26, "bonded": "Cl to 1 Al; Al to a spectator's O"}, "after": {"eV_against_the_top_on_the_structures_mesh": -0.25, "parting_Al1–Cl10_Å": 3.53, "bonded": "Cl to 2 Al and 1 Ni; Al to a spectator's O (×2)"}}, "at_the_top": {"bonds_to_the_slab_Å": {"Cl10–Al(s)": [2.24]}, "own_bonds_Å": {"Al1–C2": 1.94, "Al1–C6": 1.94}, "bader_charge_e": 0.13, "bader_charges_e": {"Al1": 2.31, "C2": -0.73, "C6": -0.73, "Cl10": -0.79}, "work_function_eV": {"the_layer_alone": 5.56, "with_it": 5.08}, "wavenumbers_cm-1": "36 53 63 80 94 140 146 156 164 184 262 332 592 600 604 687 715 732 1191 1193 1392 1396 1401 1408 2935 2939 2997 2999 3052 3056", "to_the_nearest_spectators_Å": ["Al1–O(l) 1.79", "H3–O(l) 2.50", "Al1–O(l) 2.72"], "structure_Å": "Al1 0.00 0.00 4.14; C2 -1.72 0.06 5.05; H3 -2.58 0.10 4.38; H4 -1.76 0.95 5.70; H5 -1.83 -0.82 5.70; C6 1.70 -0.09 5.08; H7 1.75 0.72 5.81; H8 2.58 -0.02 4.43; H9 1.77 -1.04 5.64; Cl10 1.84 -2.13 2.49; Al(s) 1.74 -2.44 0.27; O(l) -0.04 0.64 2.46; O(l) -4.57 0.07 2.86; O(l) -1.27 -1.98 2.77"}}, "notes": ["Al(CH3)2Cl* is bound differently on the clean face (Al to 1 Al and 1 Ni; Cl to 1 Al), so the two faces' values are of unlike states.", "Al(CH3)2* is bound differently on the clean face (Al to 2 Al and 2 Ni), so the two faces' values are of unlike states.", "The two faces' tops are bound in unlike ways, so their difference includes a change of path.", "In RPBE the reactant lies above the free molecule at this structure, so barriers and rates from that state mean little there."], "doubts": ["The barrier to getting through the layer from the gas has no estimate here, and may be what limits this step.", "Some of these results are doubtful; see the notes after them."], "notes_on_the_results": {"doubts": ["On a rigid slab the saddle has no imaginary mode, so its lowest one is left out of the rates."]}, "run_times": ["a search for a fragment's layers with the learned potential PET-MAD (104 atoms): 2,151 s on 16 vCPUs (AMD EPYC).", "anneals by molecular dynamics, and relaxations with a learned potential, and not DFT (80 atoms): 96 s on one shared H100.", "relaxations with a learned potential, and not DFT (80 atoms): 1 s on one shared H100.", "rev-vdW-DF2 relaxation of a slab in our DFT code, 5 runs (80 atoms): 92 to 159 s each on 16 vCPUs (AMD EPYC).", "rev-vdW-DF2 single point on a slab in our DFT code, with a search for lower electronic states, 4 runs (80 to 90 atoms): 23 to 725 s each on 16 vCPUs (AMD EPYC, Intel Xeon).", "a search for a fragment's poses with the learned potential PET-MAD (74 atoms): 633 s on 16 vCPUs (AMD EPYC).", "a search for a step's saddles with the learned potential PET-MAD, 2 runs (74 to 90 atoms): 718 to 1,264 s each on 16 vCPUs (AMD EPYC, Intel Xeon).", "a search for a fragment's poses among spectators with the learned potential PET-MAD (90 atoms): 735 s on 16 vCPUs (Intel Xeon).", "rev-vdW-DF2 search for a saddle and its ends in our DFT code, with the learned potential PET-MAD choosing the steps (90 atoms): 2,492 s on 16 vCPUs (Intel Xeon).", "r²SCAN+rVV10 single point on a slab in our DFT code, with a search for lower electronic states, 2 runs (80 to 90 atoms): 141 to 148 s each on 16 vCPUs (AMD EPYC).", "optB88-vdW single point on a slab in our DFT code, with a search for lower electronic states, 2 runs (80 to 90 atoms): 31 to 93 s each on 16 vCPUs (AMD EPYC, Intel Xeon).", "RPBE single point on a slab in our DFT code, with a search for lower electronic states, 2 runs (80 to 90 atoms): 48 to 49 s each on 16 vCPUs (Intel Xeon).", "rev-vdW-DF2 force constants of an adsorbate by finite differences in our DFT code, 2 runs (90 atoms): 381 to 502 s each on 16 vCPUs (AMD EPYC, Intel Xeon)."]}